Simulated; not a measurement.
{"formula": "C4H5AgN2", "space_group": "P2_1/c", "property": "band gap", "method": {"name": "HSE06, without phonons or spin–orbit coupling, but for the values that name the coupling", "program": "dft", "known_error": "In our tests on crystals other than halides to which it gave 4 to 6 eV, HSE06 missed 14 measured band gaps by 0.4 eV on average, nearly always too narrow, and 28 edges of absorption by as much, either way."}, "notes": ["Coordinates of k are in the reciprocal axes of the conventional cell."], "caution": "The crystal's structure or ground state is in some doubt; see the notes after the results.", "values": {"band_gap_eV": 4.58, "gap_type": "indirect", "valence_top_at": "zone-boundary point k = (0.5, 0, 0)", "conduction_bottom_at": "zone-boundary point k = (0, 0.5, 0.5)", "least_direct_gap_eV": 4.62, "least_direct_gap_at": "Γ", "band_gap_with_spin_orbit_eV": 4.56}, "structure": {"cell": {"a": 7.372, "b": 5.81, "c": 12.807, "beta": 121.6}, "sites": [["Ag", "2a", 0, 0, 0], ["Ag", "2b", 0.5, 0, 0], ["C", "4e", 0.1565, 0.0655, 0.2717], ["C", "4e", 0.2646, 0.5463, 0.8818], ["C", "4e", 0.2666, 0.7368, 0.2443], ["C", "4e", 0.308, 0.5442, 0.1841], ["N", "4e", 0.1581, 0.5724, 0.685], ["N", "4e", 0.3353, 0.746, 0.3643], ["H", "4e", 0.0805, 0.2317, 0.2492], ["H", "4e", 0.1594, 0.4796, 0.1054], ["H", "4e", 0.3848, 0.0973, 0.7482], ["H", "4e", 0.2975, 0.4918, 0.9704], ["H", "4e", 0.4125, 0.5981, 0.1517]], "relaxed_in": "r²SCAN+rVV10", "starting_structure": "a measured one from the Crystallography Open Database"}, "ground_state": {"method": "r²SCAN+rVV10", "program": "dft", "energy_above_hull_meV_per_atom": 194, "band_gap_eV": 3.72, "magnetic_order": "none"}, "notes_on_the_results": {"notes": ["The gap with spin–orbit coupling is HSE06's, less the 0.02 eV that the coupling takes from the gap in r²SCAN on this structure.", "The remaining notes are on the crystal's structure and ground state.", "Its volume ends 9% smaller and its cell's a ends 7% shorter than in the measured structure from which it began. The calculation leaves out thermal and zero-point expansion."]}, "run_times": {"this_property": ["HSE06 single point with band energies (48 atoms, 18 k-points, bands at 8 k-points): 36 s on 16 vCPUs (AMD EPYC).", "r²SCAN single point (48 atoms, 18 k-points): 15 s on 4 vCPUs (AMD EPYC).", "r²SCAN single point (48 atoms, 90 k-points): 13 s on 16 vCPUs (AMD EPYC).", "r²SCAN single point with band energies, 2 runs (48 atoms, 18 k-points): 10 s (bands at 26 k-points) and 20 s (bands at 73 k-points) on 16 vCPUs (AMD EPYC).", "r²SCAN+SOC single point with band energies (48 atoms, 18 k-points, with a search for the band edges over many further k-points): 22 s on 16 vCPUs (AMD EPYC).", "Together these used 28 vCPU-minutes.", "Of these, the runs added for a study of the band edges with spin–orbit coupling (methods run: r²SCAN, r²SCAN+SOC) used 18 vCPU-minutes.", "A calculation may also rest on runs that weren't added for it."]}}